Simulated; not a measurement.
{"material": "amorphous SiO₂/largely crystalline HfO₂ with an oxide layer of 50% Ge and 50% Lu", "family": "dipole layers between amorphous silica and largely crystalline hafnia", "design": {"dopant": "Ge", "codopant": "Lu", "share": 50}, "added_cations_1e14_per_cm2": {"Ge": 3.63, "Lu": 3.63}, "method": "Learned potentials made this structure. NEP89 quenched the two films, and PET-MAD relaxed them, and then, with every mass set to 25 u, melted the middle of the stack at 5000 K, held it at 3200 K for 4.5 ps, cooled it to 1400 K in 9 ps and then to 100 K, and relaxed it. r²SCAN at 500 eV (PAW, Γ point, dipole correction) then relaxed it for up to 12 steps, towards 0.12 eV/Å. Atoms tagged 0 stayed where the potentials put them, and those tagged 2 moved as one body. The undoped stacks' and crystalline oxides' values were calculated beforehand in the DFT code, with the same PAW files. A threshold shift is the vacuum step of a blank, which is the same stack with a layer of HfO₂, less this stack's.", "check_against_measurements": "This method missed its check: for six elements, differences between mean shifts were 0.32 V off, where 0.25 was allowed and predicting no change gives 0.44. That supports a large change's direction, and not its size. The other quantities are unchecked. No measured shift was compared for Ge. No measured shift was compared for Lu.", "limits": "There is no silicon channel, gate metal or fixed charge, and the layer was put at the interface by hand. The potentials have no explicit long-range electrostatics. PET-MAD's energies favour large dipoles more than r²SCAN's do, so it probably exaggerates differences between layers. The slab's free faces can set its gap. The melt's height is fixed by an assumed volume for each oxide, which the added thickness mostly repeats.", "note": "This is one small glass. Its step scatters from glass to glass by 0.6 to 1.2 V, depending on the layer, so only the mean of many is a prediction. A state's shares are as the DFT code divides it among the atoms, and another division would give other shares.", "zero_of_the_shifts": "The blank only adds HfO₂ to HfO₂, which should shift nothing, yet its vacuum step lies 0.26 ± 0.05 V from that of the stack with no layer, for an unknown cause. So the zero of these shifts is unsure by about that much, and those from the blank were mostly more negative than the measured ones. This layer's mean shift is negative from the blank and positive from the stack with no layer, so the calculation doesn't show which way it moves a threshold.", "threshold_shift_of_all_cells_V": {"mean": -0.124, "standard_error": 0.075, "cells": 124, "mean_from_the_stack_with_no_layer": 0.142}, "r2SCAN": {"vacuum_step_hafnia_less_silica_eV": -1.299, "slab_gap_eV": 2.537, "highest_filled_state_shares": {"Si": 0.0, "O": 0.93, "Hf": 0.04, "Lu": 0.03, "Ge": 0.0}, "lowest_empty_state_shares": {"Si": 0.0, "O": 0.48, "Hf": 0.02, "Lu": 0.01, "Ge": 0.49}, "threshold_shift_V": 0.051, "largest_force_left_eV_per_angstrom": 0.341, "dopants": {"Ge": {"effective_coordination_number": 4.07, "oxygen_bond_angstrom": 1.781, "share_of_its_oxygens_on_Si": 0.07, "share_of_its_oxygens_on_Hf": 0.57}, "Lu": {"effective_coordination_number": 5.0, "oxygen_bond_angstrom": 2.185, "share_of_its_oxygens_on_Si": 0.17, "share_of_its_oxygens_on_Hf": 0.67}}, "Si_O_Si_bridges": 46, "oxygens_on_one_Si": 4, "O_O_bonds": 0}, "structure_from_the_learned_potentials": {"cell_angstrom": [10.5, 10.5, 29.0], "elements": "Si O O O O O O Si O Si O O Si O Si Si O O O O O O O Si O Si Si Si O Si O O Si O Si O O O Si Si O O O O O O Si Si O O O O O O Si Si O O O O O Si Si O O O O Si O Si O Si Hf O O Hf O O Hf Hf Hf O O Hf O O Hf O O O O O O Hf Hf O O Hf O O O O O O O O Hf O O Hf O O Hf Hf O O Hf O O O O O O Hf O Hf O O O Hf O O O Hf Hf Hf Hf O O O O O Hf Hf Lu O Lu O Ge Lu O O O O O Lu Ge O O O O Ge Ge O O O", "tags": "1110101010101110100110010101011000111110100101100001110011010011010000012111122211122211212122121112111211122212212212112221211112122121212122221111111111111111111111", "positions_angstrom": [[8.271, 3.308, 11.674], [2.565, 0.128, 10.777], [10.031, 6.836, 11.694], [4.388, 4.452, 6.098], [3.002, 8.355, 11.694], [7.135, 4.186, 6.031], [5.349, 3.263, 14.562], [8.097, 5.47, 6.406], [7.041, 2.337, 12.104], [2.338, 1.19, 5.842], [6.283, 1.227, 9.861], [5.652, 2.505, 7.475], [5.637, 7.285, 9.653], [7.014, 6.451, 9.926], [0.564, 5.686, 12.179], [0.326, 8.301, 8.467], [8.374, 8.929, 11.707], [5.387, 7.601, 8.076], [7.51, 8.94, 7.009], [6.349, 10.392, 12.284], [0.46, 9.267, 11.548], [2.685, 3.723, 7.81], [7.8, 0.941, 7.6], [0.514, 2.872, 10.955], [9.202, 10.196, 5.454], [6.029, 1.273, 11.48], [0.176, 9.542, 5.785], [3.438, 6.803, 11.661], [9.549, 5.746, 5.706], [3.101, 1.594, 11.098], [0.249, 4.431, 11.217], [5.148, 8.707, 5.814], [6.307, 1.23, 8.247], [0.181, 9.492, 7.399], [1.921, 9.186, 10.841], [5.86, 5.979, 14.962], [9.591, 8.257, 9.502], [4.351, 6.552, 10.339], [7.379, 5.078, 9.154], [5.132, 10.328, 6.07], [8.46, 4.311, 12.894], [1.743, 5.409, 5.87], [5.978, 4.854, 8.312], [3.461, 2.152, 9.616], [0.517, 6.892, 7.677], [4.496, 1.639, 11.887], [5.318, 7.195, 13.977], [0.481, 6.482, 6.103], [0.49, 7.967, 5.317], [2.345, 2.781, 5.385], [3.814, 0.568, 5.525], [5.94, 8.637, 10.501], [1.676, 8.553, 9.363], [0.425, 5.548, 13.781], [2.765, 4.144, 6.24], [6.256, 7.944, 6.745], [7.849, 3.973, 10.221], [6.498, 7.795, 13.025], [8.501, 5.274, 7.982], [1.853, 2.386, 11.794], [6.557, 0.323, 5.407], [7.849, 10.387, 6.338], [6.774, 8.893, 11.864], [2.096, 5.951, 11.707], [1.267, 0.123, 5.213], [0.881, 2.521, 9.408], [5.297, 0.058, 7.696], [2.272, 2.344, 8.556], [1.971, 1.234, 7.426], [5.749, 4.013, 6.921], [7.004, 6.656, 6.126], [9.719, 8.298, 11.126], [10.034, 2.199, 23.352], [4.391, 5.981, 18.12], [9.845, 3.755, 19.821], [0.498, 5.609, 19.64], [1.404, 8.037, 15.856], [3.636, 3.948, 23.779], [2.194, 7.447, 22.257], [4.785, 5.696, 23.345], [3.312, 4.184, 18.26], [4.595, 7.537, 20.057], [4.508, 8.976, 17.932], [10.033, 5.698, 23.361], [6.034, 5.697, 21.76], [6.076, 0.446, 23.726], [0.633, 2.214, 19.639], [4.635, 4.169, 19.882], [8.885, 7.45, 23.787], [1.209, 0.618, 16.397], [8.888, 0.455, 23.787], [1.586, 2.687, 17.816], [8.886, 3.947, 23.782], [4.783, 9.194, 23.35], [0.556, 9.209, 19.67], [0.784, 9.192, 21.775], [7.388, 0.538, 15.533], [8.302, 3.923, 18.328], [7.176, 7.473, 20.101], [0.828, 3.95, 23.725], [4.784, 0.343, 19.772], [9.827, 1.974, 14.876], [1.92, 3.986, 20.041], [3.312, 9.195, 21.963], [1.88, 7.449, 20.163], [0.204, 3.992, 15.953], [3.184, 7.506, 18.589], [8.564, 2.2, 21.963], [0.828, 0.448, 23.725], [7.45, 7.449, 22.253], [7.19, 5.747, 18.102], [3.636, 7.446, 23.778], [10.035, 9.198, 23.362], [5.834, 5.828, 19.645], [8.563, 9.201, 21.976], [3.308, 5.697, 21.962], [8.372, 0.378, 18.477], [0.791, 2.197, 21.77], [7.132, 3.928, 20.023], [7.297, 0.268, 20.131], [0.782, 5.701, 21.773], [3.315, 2.196, 21.968], [6.077, 3.953, 23.725], [5.555, 2.27, 19.731], [3.637, 0.445, 23.781], [5.865, 9.127, 19.673], [1.863, 9.134, 18.154], [4.845, 0.822, 16.492], [5.102, 3.832, 17.021], [7.451, 0.45, 22.259], [9.944, 7.495, 19.452], [8.562, 5.7, 21.972], [6.076, 7.443, 23.721], [8.62, 7.188, 17.849], [7.448, 3.95, 22.253], [6.171, 2.332, 16.112], [4.783, 2.197, 23.358], [3.102, 4.963, 15.82], [6.037, 2.203, 21.775], [9.664, 5.43, 18.11], [0.827, 7.449, 23.735], [6.037, 9.193, 21.768], [2.198, 3.946, 22.253], [2.2, 0.446, 22.254], [8.925, 4.802, 14.848], [3.904, 2.304, 18.607], [5.752, 9.496, 16.258], [4.234, 6.455, 13.026], [0.372, 2.321, 16.486], [3.273, 0.4, 18.125], [9.778, 9.378, 17.635], [4.768, 8.369, 14.889], [6.966, 1.982, 18.188], [9.56, 2.278, 11.4], [1.911, 0.517, 20.038], [1.209, 5.94, 15.765], [4.77, 4.667, 15.439], [7.814, 3.612, 16.298], [9.9, 0.434, 19.779], [9.832, 9.563, 14.904], [9.588, 2.028, 17.778], [0.557, 9.434, 16.335], [8.972, 0.517, 14.868], [1.832, 5.846, 18.086], [7.21, 9.174, 17.944], [9.101, 6.717, 16.009]]}, "structure_after_r2SCAN": {"cell_angstrom": [10.5, 10.5, 29.0], "elements": "Si O O O O O O Si O Si O O Si O Si Si O O O O O O O Si O Si Si Si O Si O O Si O Si O O O Si Si O O O O O O Si Si O O O O O O Si Si O O O O O Si Si O O O O Si O Si O Si Hf O O Hf O O Hf Hf Hf O O Hf O O Hf O O O O O O Hf Hf O O Hf O O O O O O O O Hf O O Hf O O Hf Hf O O Hf O O O O O O Hf O Hf O O O Hf O O O Hf Hf Hf Hf O O O O O Hf Hf Lu O Lu O Ge Lu O O O O O Lu Ge O O O O Ge Ge O O O", "tags": "1110101010101110100110010101011000111110100101100001110011010011010000012111122211122211212122121112111211122212212212112221211112122121212122221111111111111111111111", "positions_angstrom": [[8.314, 3.291, 11.622], [2.424, 0.235, 10.926], [9.871, 6.83, 11.643], [4.388, 4.452, 6.098], [3.07, 8.442, 11.644], [7.135, 4.186, 6.031], [5.743, 2.86, 14.201], [8.097, 5.47, 6.406], [7.146, 2.258, 12.044], [2.338, 1.19, 5.842], [6.271, 1.212, 9.855], [5.652, 2.505, 7.475], [5.664, 7.29, 9.631], [7.018, 6.43, 9.934], [0.516, 5.747, 11.994], [0.326, 8.301, 8.467], [8.354, 9.015, 11.721], [5.387, 7.601, 8.076], [7.51, 8.94, 7.009], [6.243, 10.381, 12.272], [0.445, 9.207, 11.582], [2.685, 3.723, 7.81], [7.8, 0.941, 7.6], [0.547, 2.934, 10.912], [9.202, 10.196, 5.454], [6.03, 1.286, 11.47], [0.176, 9.542, 5.785], [3.401, 6.866, 11.557], [9.549, 5.746, 5.706], [3.103, 1.669, 11.106], [0.231, 4.502, 11.017], [5.148, 8.707, 5.814], [6.307, 1.23, 8.247], [0.181, 9.492, 7.399], [1.903, 9.241, 10.862], [6.105, 5.622, 14.437], [9.573, 8.295, 9.486], [4.361, 6.584, 10.29], [7.382, 5.064, 9.148], [5.132, 10.328, 6.07], [8.5, 4.351, 12.785], [1.743, 5.409, 5.87], [5.978, 4.854, 8.312], [3.471, 2.095, 9.584], [0.517, 6.892, 7.677], [4.512, 1.715, 11.861], [5.355, 6.951, 13.815], [0.481, 6.482, 6.103], [0.49, 7.967, 5.317], [2.345, 2.781, 5.385], [3.814, 0.568, 5.525], [5.989, 8.673, 10.406], [1.662, 8.623, 9.373], [0.515, 5.544, 13.586], [2.765, 4.144, 6.24], [6.256, 7.944, 6.745], [7.854, 3.924, 10.169], [6.427, 7.777, 12.895], [8.501, 5.274, 7.982], [1.923, 2.594, 11.758], [6.557, 0.323, 5.407], [7.849, 10.387, 6.338], [6.742, 8.927, 11.804], [1.991, 6.147, 11.46], [1.267, 0.123, 5.213], [0.884, 2.5, 9.388], [5.297, 0.058, 7.696], [2.272, 2.344, 8.556], [1.971, 1.234, 7.426], [5.749, 4.013, 6.921], [7.004, 6.656, 6.126], [9.667, 8.321, 11.109], [10.49, 1.989, 22.888], [4.814, 5.704, 17.674], [10.329, 3.621, 19.283], [0.919, 5.448, 19.141], [1.774, 7.625, 15.568], [4.092, 3.737, 23.315], [2.65, 7.236, 21.793], [5.24, 5.486, 22.881], [3.754, 3.884, 17.848], [5.046, 7.294, 19.602], [4.998, 8.74, 17.517], [10.488, 5.488, 22.896], [6.49, 5.487, 21.296], [6.532, 0.236, 23.262], [1.102, 2.007, 19.177], [5.087, 3.887, 19.466], [9.34, 7.239, 23.323], [1.742, 0.35, 16.048], [9.344, 0.245, 23.323], [2.051, 2.5, 17.354], [9.341, 3.736, 23.318], [5.239, 8.983, 22.886], [1.008, 9.019, 19.231], [1.24, 8.981, 21.311], [7.969, 0.24, 15.1], [8.765, 3.746, 17.874], [7.641, 7.257, 19.581], [1.283, 3.739, 23.261], [5.195, 0.114, 19.344], [10.413, 1.631, 14.463], [2.382, 3.75, 19.594], [3.768, 8.985, 21.499], [2.36, 7.253, 19.685], [0.54, 3.789, 15.569], [3.657, 7.267, 18.108], [9.019, 1.989, 21.499], [1.284, 0.238, 23.261], [7.905, 7.238, 21.789], [7.587, 5.451, 17.747], [4.092, 7.236, 23.314], [10.491, 8.987, 22.898], [6.221, 5.554, 19.217], [9.018, 8.99, 21.512], [3.764, 5.486, 21.498], [8.863, 0.194, 18.082], [1.246, 1.987, 21.306], [7.606, 3.661, 19.596], [7.698, 0.133, 19.696], [1.238, 5.491, 21.309], [3.77, 1.985, 21.504], [6.533, 3.743, 23.261], [6.044, 2.008, 19.271], [4.092, 0.234, 23.317], [6.274, 8.94, 19.234], [2.313, 8.898, 17.672], [5.455, 0.483, 16.065], [5.678, 3.544, 16.654], [7.906, 0.239, 21.795], [10.391, 7.298, 19.128], [9.017, 5.489, 21.508], [6.532, 7.233, 23.257], [8.853, 7.07, 17.638], [7.903, 3.739, 21.789], [6.741, 2.015, 15.684], [5.239, 1.986, 22.894], [3.54, 4.439, 15.486], [6.493, 1.993, 21.311], [10.075, 5.369, 17.526], [1.282, 7.238, 23.271], [6.493, 8.982, 21.304], [2.654, 3.736, 21.788], [2.655, 0.235, 21.79], [9.073, 5.01, 14.661], [4.392, 2.034, 18.123], [6.342, 9.132, 15.827], [4.127, 6.378, 12.919], [0.829, 2.107, 16.037], [3.764, 0.155, 17.581], [10.268, 9.195, 17.31], [4.874, 7.908, 14.982], [7.474, 1.771, 17.731], [9.634, 2.302, 11.393], [2.354, 0.304, 19.539], [1.76, 5.538, 15.392], [5.216, 4.257, 15.087], [8.289, 3.41, 15.867], [10.334, 0.244, 19.427], [10.427, 9.204, 14.573], [10.09, 1.786, 17.36], [1.112, 9.138, 16.049], [9.585, 0.158, 14.501], [2.28, 5.596, 17.635], [7.667, 9.024, 17.595], [8.678, 6.913, 15.698]]}, "run_times": ["melt and quench of 2 cells with the learned potential PET-MAD, 64 runs (166 atoms): 2,081 to 5,269 s each on 4 vCPUs (AMD EPYC, Intel Xeon).", "r²SCAN relaxation, 128 runs (166 atoms): 111 to 739 s each on 16 vCPUs (AMD EPYC, Intel Xeon).", "HSE06 single point, 4 runs (166 atoms): 415 to 2,049 s each on 16 vCPUs (AMD EPYC, Intel Xeon)."]}